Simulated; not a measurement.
{"formula": "NaCu2AcF8", "space_group": "I422", "property": "relaxed structure and formation energy", "method": {"name": "r²SCAN", "program": "dft", "known_error": "On oxides and halides in our tests, it missed measured formation enthalpies by 0.07 eV per atom and volumes by 1% on average."}, "notes": ["A learned potential took the relaxation's first steps, and DFT finished it. No distortion of lower symmetry was looked for, except any that an order of spins or orbitals brings, so the crystal may be unstable against one.", "The values with spin–orbit coupling rest on a further run, with no atom moved and the spins started along c. All the others leave it out.", "The hull is built from a list of measured and predicted phases of these elements, in the same method. Most of those were relaxed by a learned potential and then loosely by DFT, which in a few left the potential's cell as it was.", "In our tests the cohesive energies of 22 transition metals missed by 0.4 eV per atom on average, and a compound carries its elements' errors in proportion.", "The formation energy is relative to bcc Na, fcc Cu, fcc Ac and F₂ molecules.", "Our list of phases has no other structure of this formula, so none was compared.", "Actinium has no stable isotope, so this crystal is radioactive.", "Its gap is called direct or indirect in the zone of the magnetic cell, which is twice as large as the crystal's primitive cell and folds its bands.", "r²SCAN can choose the wrong magnetic order, or give one to a crystal that really has none."], "caution": "Some of these results are doubtful; see the notes after them.", "values": {"formation_energy_eV_per_atom": -2.918, "energy_above_hull_meV_per_atom": 32, "cohesive_energy_eV_per_atom": 4.54, "band_gap_eV": 2.47, "gap_is_direct": false, "least_direct_gap_eV": 2.53, "density_g_per_cm3": 5.26, "volume_Å3_per_atom": 13.91, "magnetic_order": "antiferromagnetic", "kind_of_order_is_decided_in_this_method": true, "net_moment_μB_per_formula_unit": 0.0, "formation_energy_with_spin_orbit_eV_per_atom": -2.916, "band_gap_with_spin_orbit_eV": 2.45, "dimensions_of_bonding": 3, "is_polar": false, "nearest_neighbours_Å": {"Cu–F": 1.89, "Na–F": 2.45, "Ac–F": 2.5}, "neighbours": {"Na": "8 F at 2.45 Å [NaF₈ square antiprism]", "Cu": "4 F at 1.89 Å [CuF₄ square]", "Ac": "8 F at 2.50 Å [AcF₈ square antiprism]", "F": "1 Cu at 1.89 Å, 1 Na at 2.45 Å and 1 Ac at 2.50 Å"}, "shortest_distances_of_other_pairs_Å": {"Na–Cu": 3.87, "Cu–Ac": 3.87, "Na–Ac": 3.95, "Cu–Cu": 3.95}, "lowest_mixture_of_other_formulas": [{"formula": "NaCuF3", "space_group": "P-1", "share_of_atoms": 0.417, "formation_energy_eV_per_atom": -2.317, "structure_is_from": "the Materials Project"}, {"formula": "AcF3", "space_group": "P6_3cm", "share_of_atoms": 0.333, "formation_energy_eV_per_atom": -4.577, "structure_is_by_analogy": true}, {"formula": "CuF2", "space_group": "P2_1/c", "share_of_atoms": 0.25, "formation_energy_eV_per_atom": -1.833, "structure_is_from": "the Materials Project"}], "energy_above_that_mixture_meV_per_atom": 32}, "structure": {"cell": {"a": 5.593, "c": 10.676}, "sites": [["Na", "2a", 0, 0, 0], ["Cu", "4d", 0, 0.5, 0.25], ["Ac", "2b", 0, 0, 0.5], ["F", "16k", 0.1675, 0.325, 0.8733]], "relaxed_in": "r²SCAN", "before_relaxation": {"source": "a guess, made by putting other elements into another crystal's structure, and relaxing or resizing it with learned potentials", "space_group": "I422", "cell": {"a": 5.569, "c": 10.619}, "sites": [["Na", "2a", 0, 0, 0], ["Cu", "4d", 0, 0.5, 0.25], ["Ac", "2b", 0, 0, 0.5], ["F", "16k", 0.1709, 0.3265, 0.8759]]}}, "notes_on_the_results": {"notes": ["The lowest orders that were compared lie within 1 meV per magnetic atom of each other, so in this method the crystal would order only below about 10 K, if at all, unless other pairs of spins couple more strongly.", "Through its 8 F, Na shares edges with 4 Ac, and corners with 8 Cu. Through its 4 F, Cu shares corners with 4 Na and 4 Ac. Through its 8 F, Ac shares edges with 4 Na, and corners with 8 Cu.", "The relaxed crystal is itself among the listed phases, one built by analogy with a form of NaSmCu₂F₈.", "Without a U, the gap in r²SCAN of a compound with moments on an open d shell can be several times too narrow."]}, "run_times": {"relaxation_and_ground_state": ["The learned potential PET-MAD, first guess at the structure, which DFT may not use (12 atoms): 22 s on 4 vCPUs (AMD EPYC).", "r²SCAN single point, 11 runs: from 16 s (12 atoms, 75 k-points, light settings) to 2.0 min (12 atoms, 256 k-points, spin-polarised) on 4 vCPUs (Intel Xeon), summing to 12 min.", "r²SCAN single point, 2 runs (24 atoms, spin-polarised): 16 s (32 k-points, light settings) and 18 s (128 k-points) on 16 vCPUs.", "r²SCAN relaxation (12 atoms, 75 k-points, spin-polarised, 6 steps): 3.6 min on 4 vCPUs (Intel Xeon).", "r²SCAN single point with band energies, 2 runs (24 atoms, 128 k-points, spin-polarised): 79 s (bands at 19 k-points) and 85 s (bands at 43 k-points) on 16 vCPUs (Intel Xeon).", "r²SCAN single point with band energies (24 atoms, 16 k-points, bands at 10 k-points, spin-polarised): 1.8 min on 4 vCPUs (Intel Xeon).", "r²SCAN+SOC single point with band energies (24 atoms, 16 k-points, bands at 10 k-points): 4.8 min on 16 vCPUs (Intel Xeon).", "Together these used 3.4 vCPU-hours."]}}